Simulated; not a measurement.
{"formula": "K3MoCl6", "space_group": "P2_1/c", "property": "altermagnetism and spin splitting", "method": {"name": "r²SCAN+U+rVV10 (U = 2.7 eV on Mo)", "program": "dft", "known_error": "Its classing of a given order agreed with a second analysis for all 137 antiferromagnets in our tests, and r²SCAN overstated the largest splitting by 40% in the one metal that we set against photoemission (Yang et al., arXiv:2405.12575)."}, "notes": ["These values belong to the calculated collinear order, which may well not be the real one, and another order would have others.", "The remaining notes are on the crystal's structure and ground state.", "r²SCAN+U+rVV10 can choose the wrong magnetic order, or give one to a crystal that really has none."], "caution": "Some of these results are doubtful; see the notes after them.", "structure": {"cell": {"a": 12.629, "b": 7.528, "c": 11.953, "beta": 108.36}, "sites": [["K", "4e", 0.0947, 0.0549, 0.355], ["K", "4e", 0.317, 0.5681, 0.2644], ["K", "4e", 0.3181, 0.0706, 0.1143], ["Mo", "2a", 0, 0, 0], ["Mo", "2d", 0.5, 0, 0.5], ["Cl", "4e", 0.0947, 0.2244, 0.5999], ["Cl", "4e", 0.1215, 0.0022, 0.8752], ["Cl", "4e", 0.1317, 0.6818, 0.6524], ["Cl", "4e", 0.3473, 0.7021, 0.0057], ["Cl", "4e", 0.3507, 0.2094, 0.3931], ["Cl", "4e", 0.5004, 0.1357, 0.6895]], "relaxed_in": "r²SCAN+U+rVV10 (U = 2.7 eV on Mo)", "starting_structure": "a calculated one from the Materials Project"}, "values": {"is_altermagnet": true, "largest_spin_moment_within_a_sphere_μB": 2.17, "wave_type": "d", "mean_splitting_in_the_top_1_eV_of_filled_states_eV": 0.011, "mean_splitting_in_the_bottom_1_eV_of_empty_states_eV": 0.009, "largest_splitting_in_those_filled_states_eV": 0.067, "is_clearly_below_other_sorts_of_order": false, "best_other_order_less_best_altermagnet_meV_per_magnetic_atom": 0.3}, "ground_state": {"method": "r²SCAN+U+rVV10", "program": "dft", "energy_above_hull_meV_per_atom": 0, "magnetic_order": "antiferromagnetic"}, "notes_on_the_results": {"notes": ["In the calculated order, spins are opposed in all of the Mo1–Mo1 pairs at 7.06 Å and in all of the Mo2–Mo2 pairs at 7.06 Å. An element's sites are numbered as they come in the structure. The real crystal's pattern can be another.", "It is an altermagnet, of d-wave type. No translation or inversion takes one spin's atoms to the other's, but a twofold screw rotation does. So the two spins' bands are split, with a sign that changes across two surfaces through Γ. Of the orders that were searched, the best that isn't an altermagnet lies within 0.5 meV per Mo of it, which is too close to rank. That compares the best order of each sort on the structure and k-points of the search's rougher runs, and so leaves out what each gains by relaxing. An order that alternates from cell to cell is no altermagnet. For each of the 7 distinct ways to double the cell, the one that is most like this order was also run, with no atom moved from this order's own relaxed structure. The lowest of those, which alternates across the (100) planes, lies within 0.5 meV per Mo of it, which is too close to rank. The energy that is given for the best other order counts the lowest of the doubled cells too.", "The splittings leave out spin–orbit coupling, and are between each band and the same band of the other spin at its k-point. A mean splitting is over a mesh of 251 k-points that is skewed to keep off the planes where symmetry allows no splitting. The largest splitting found in the top 1 eV of the filled states is 0.067 eV, between −0.30 and −0.23 eV from the valence top, at a point near k = (0.25, 0.34, −0.57). Bands are paired in order of energy, which understates a splitting where they cross. Here k is in the reciprocal axes of the conventional cell.", "The remaining notes are on the crystal's structure and ground state.", "Only estimates put some other structures of this formula higher, so one may still be lower. They rest partly on a stored DFT result in the DFT code's r²SCAN+U, shifted by a fit to the scale of the DFT code's r²SCAN+U+rVV10, and partly on a structure that a learned potential relaxed, and DFT didn't.", "The spins lie 7.1 Å or more apart and hardly couple, so they would be paramagnetic at all but the lowest temperatures.", "The gap in r²SCAN+U+rVV10 may be too narrow, but a U on Mo or W can also open a gap in a crystal that is really a metal."]}, "run_times": {"this_property": ["r²SCAN+U+rVV10 single point with band energies (40 atoms, 36 k-points, bands at 125 k-points, spin-polarised): 3.8 min on 16 vCPUs (AMD EPYC).", "r²SCAN+U+rVV10 single point, 8 runs (spin-polarised): from 36 s (40 atoms, 16 k-points) to 71 s (80 atoms, 8 k-points) on 16 vCPUs (AMD EPYC), summing to 7.4 min.", "Together these used 3.0 vCPU-hours."]}}